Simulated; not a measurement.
{"material": "amorphous SiO₂/largely crystalline HfO₂ with an oxide layer of 50% W and 50% Zr, at 10.9×10¹⁴ cations/cm²", "family": "thinner and thicker dipole layers between amorphous silica and largely crystalline hafnia", "design": {"dopant": "Zr", "codopant": "W", "share": 50, "cations": 12}, "added_cations_1e14_per_cm2": {"W": 5.44, "Zr": 5.44}, "method": "Learned potentials made this structure. NEP89 quenched the two films, and PET-MAD relaxed them, and then, with every mass set to 25 u, melted the middle of the stack at 5000 K, held it at 3200 K for 4.5 ps, cooled it to 1400 K in 9 ps and then to 100 K, and relaxed it. r²SCAN at 500 eV (PAW, Γ point, dipole correction) then relaxed it for up to 12 steps, towards 0.12 eV/Å. Atoms tagged 0 stayed where the potentials put them, and those tagged 2 moved as one body. The undoped stacks' and crystalline oxides' values were calculated beforehand in the DFT code, with the same PAW files. A threshold shift is the vacuum step of a blank, which is the same stack with a layer of HfO₂, less this stack's. The blank's layer has as many cations as this one. What HSE06 adds to the blank is taken from a blank with eight. No cell was tested for whether bonds still join the silica to the hafnia.", "check_against_measurements": "At this dose the method failed its check. With La, Al and Y, mean shifts from the blank were 0.37 V off, where predicting no shift gives 0.29, though the three came out in the measured order. From the stack with no layer, which wasn't the check's zero, they were 0.20 V off. The measured values were interpolated or scaled from other doses, and the other elements and quantities are unchecked at this one. No measured shift was compared for W. No measured shift was compared for Zr.", "limits": "There is no silicon channel, gate metal or fixed charge, and the layer was put at the interface by hand. The potentials have no explicit long-range electrostatics. PET-MAD's energies favour large dipoles more than r²SCAN's do, so it probably exaggerates differences between layers. The slab's free faces can set its gap. The melt's height is fixed by an assumed volume for each oxide, which the added thickness mostly repeats.", "note": "This is one small glass. Its step scatters from glass to glass by 0.6 to 1.2 V, depending on the layer, so only the mean of many is a prediction. A state's shares are as the DFT code divides it among the atoms, and another division would give other shares.", "zero_of_the_shifts": "The blank only adds HfO₂ to HfO₂, which should shift nothing, yet its vacuum step lies 0.41 ± 0.05 V from that of the stack with no layer, for an unknown cause. So the zero of these shifts is unsure by about that much, and those from the blank were mostly more negative than the measured ones. This layer's mean shift is negative from the blank and positive from the stack with no layer, so the calculation doesn't show which way it moves a threshold.", "threshold_shift_of_all_cells_V": {"mean": -0.16, "standard_error": 0.068, "cells": 128, "mean_from_the_stack_with_no_layer": 0.25}, "r2SCAN": {"vacuum_step_hafnia_less_silica_eV": -2.472, "slab_gap_eV": 3.095, "highest_filled_state_shares": {"Si": 0.04, "O": 0.96, "Hf": 0.0, "Zr": 0.0, "W": 0.0}, "lowest_empty_state_shares": {"Si": 0.01, "O": 0.36, "Hf": 0.02, "Zr": 0.1, "W": 0.51}, "threshold_shift_V": 0.809, "largest_force_left_eV_per_angstrom": 0.389, "dopants": {"W": {"effective_coordination_number": 4.46, "oxygen_bond_angstrom": 1.829, "share_of_its_oxygens_on_Si": 0.19, "share_of_its_oxygens_on_Hf": 0.37}, "Zr": {"effective_coordination_number": 5.25, "oxygen_bond_angstrom": 2.063, "share_of_its_oxygens_on_Si": 0.31, "share_of_its_oxygens_on_Hf": 0.34}}, "Si_O_Si_bridges": 41, "oxygens_on_one_Si": 14, "O_O_bonds": 0}, "structure_from_the_learned_potentials": {"cell_angstrom": [10.5, 10.5, 32.0], "elements": "Si O O Si O O O O O O O O O O Si O O O O Si O Si O Si O O O Si O O Si O Si Si O O O O O Si O O Si Si Si Si Si O O O O O O Si Si O O O Si Si Si Si O O O O O O Si Si O O O O O Hf O O Hf Hf O O O Hf Hf O Hf O Hf O O Hf O O O O O O O O O O Hf Hf O Hf O Hf Hf Hf O O Hf O O O O O O O O Hf O O O O O O Hf O O Hf O Hf Hf O Hf O Hf Hf Hf O O O O O Zr O O O O O W Zr O O O O O W O O O Zr O O Zr O O O O O O O O Zr W O W O W O O Zr O W", "tags": "011000001100101101111111010100100110011011101011111001101100001100000110122221121212221222111222221221211121111121112211121121211222111122212122111111111111111111111111111111111111111111", "positions_angstrom": [[5.218, 5.362, 8.131], [1.344, 5.931, 11.609], [8.239, 3.719, 9.447], [4.324, 3.213, 6.242], [1.137, 1.319, 6.058], [6.629, 0.207, 6.26], [0.399, 10.289, 8.212], [4.559, 6.758, 7.572], [3.824, 5.905, 11.644], [2.559, 0.945, 9.108], [2.836, 3.386, 5.6], [2.194, 7.564, 6.788], [0.686, 8.088, 10.159], [7.838, 1.337, 8.378], [1.593, 2.316, 9.405], [9.788, 5.761, 10.143], [4.456, 1.588, 6.371], [8.998, 9.346, 9.726], [6.384, 6.237, 12.194], [7.624, 2.496, 14.964], [5.485, 5.418, 9.729], [3.771, 10.352, 9.278], [5.389, 1.355, 12.933], [6.166, 2.599, 12.295], [0.028, 6.51, 5.64], [9.662, 9.978, 12.268], [10.154, 7.907, 7.793], [0.117, 6.811, 11.055], [5.563, 3.87, 5.366], [4.366, 4.037, 7.665], [10.339, 1.676, 14.583], [4.326, 9.26, 6.42], [7.028, 4.199, 6.068], [9.639, 4.492, 9.163], [9.813, 7.269, 12.35], [3.38, 8.829, 8.784], [7.637, 2.713, 6.276], [4.103, 10.232, 10.825], [2.652, 1.324, 13.347], [1.472, 2.885, 6.337], [2.701, 6.307, 13.92], [7.156, 10.012, 11.334], [6.252, 7.302, 13.431], [0.607, 7.782, 6.47], [2.555, 5.464, 12.506], [0.201, 0.11, 6.591], [8.716, 10.278, 11.022], [5.267, 3.89, 11.984], [7.24, 3.001, 13.474], [7.309, 0.96, 15.345], [6.484, 9.068, 16.54], [1.792, 2.91, 7.928], [9.182, 0.542, 6.279], [5.306, 5.366, 11.344], [7.939, 2.165, 9.775], [9.522, 5.233, 7.689], [6.673, 2.205, 10.79], [2.012, 2.443, 10.967], [10.381, 8.952, 9.025], [7.81, 1.194, 6.776], [5.103, 0.162, 6.812], [3.623, 8.076, 7.359], [0.187, 3.269, 9.536], [9.041, 1.322, 10.611], [5.194, 0.178, 8.42], [0.514, 9.245, 5.756], [6.644, 5.122, 7.363], [0.252, 3.848, 5.864], [9.777, 5.136, 6.102], [1.821, 2.482, 12.571], [2.568, 1.568, 18.49], [8.309, 4.967, 5.38], [4.48, 1.655, 21.295], [5.476, 8.561, 24.809], [5.477, 5.842, 24.625], [1.979, 7.096, 26.206], [1.978, 5.843, 24.625], [2.025, 7.024, 16.611], [8.846, 6.131, 22.505], [5.474, 1.841, 26.198], [0.056, 7.188, 22.588], [3.724, 0.548, 26.563], [3.671, 10.14, 22.945], [7.225, 9.679, 25.095], [0.226, 4.434, 25.112], [1.973, 3.316, 24.816], [3.316, 7.616, 19.568], [7.222, 2.988, 26.632], [8.973, 1.841, 26.201], [8.975, 3.319, 24.82], [0.137, 1.836, 22.828], [3.725, 3.602, 21.359], [7.28, 9.94, 23.07], [7.225, 8.243, 26.628], [1.969, 0.592, 24.611], [8.98, 5.847, 24.631], [8.972, 0.594, 24.612], [1.978, 8.563, 24.808], [2.106, 7.718, 21.352], [0.223, 2.988, 26.634], [5.474, 0.59, 24.611], [2.116, 2.365, 21.576], [3.725, 4.431, 25.105], [1.819, 0.584, 22.477], [0.198, 4.677, 22.941], [5.604, 6.036, 22.422], [3.727, 8.244, 26.627], [1.82, 6.105, 22.541], [7.38, 3.391, 21.082], [0.299, 3.33, 21.373], [3.57, 9.728, 19.199], [4.456, 6.966, 21.124], [5.476, 7.095, 26.207], [2.545, 5.811, 18.838], [9.16, 7.502, 20.361], [1.276, 8.312, 19.026], [7.222, 0.546, 26.568], [3.729, 5.799, 26.58], [5.593, 4.444, 21.163], [0.654, 3.526, 19.257], [1.995, 4.772, 21.101], [3.726, 9.679, 25.091], [7.344, 4.658, 22.949], [3.725, 4.896, 22.993], [7.227, 5.8, 26.585], [0.263, 9.79, 22.909], [8.977, 8.566, 24.817], [7.543, 4.078, 18.874], [8.882, 0.792, 22.488], [5.476, 3.315, 24.813], [0.234, 5.8, 26.588], [1.972, 1.841, 26.199], [7.214, 7.252, 22.346], [5.575, 0.377, 22.502], [1.576, 10.329, 18.509], [10.215, 9.94, 17.683], [0.227, 9.681, 25.093], [0.221, 0.546, 26.568], [8.979, 7.098, 26.213], [0.277, 8.621, 21.059], [7.225, 4.433, 25.11], [4.097, 0.885, 15.617], [3.723, 2.989, 26.628], [0.23, 8.244, 26.627], [0.301, 2.207, 13.106], [6.028, 9.778, 20.766], [4.396, 1.138, 19.237], [8.427, 1.523, 17.814], [2.22, 3.948, 16.845], [2.625, 9.363, 14.026], [4.189, 8.026, 15.629], [7.127, 6.431, 17.328], [2.243, 4.059, 18.538], [0.186, 7.978, 16.98], [6.976, 3.376, 16.237], [6.828, 7.194, 19.749], [1.209, 1.672, 15.512], [8.928, 9.839, 21.038], [2.38, 3.944, 12.997], [2.533, 7.715, 15.03], [8.923, 4.904, 20.857], [6.038, 6.574, 14.9], [9.874, 6.397, 17.846], [5.432, 10.035, 12.193], [9.768, 0.155, 14.82], [5.033, 8.3, 13.078], [8.382, 10.198, 16.542], [5.55, 1.48, 17.6], [6.408, 2.115, 19.733], [7.533, 8.261, 13.588], [1.208, 10.441, 20.596], [0.628, 7.964, 14.839], [8.963, 8.408, 15.93], [9.092, 2.268, 20.962], [9.235, 2.723, 15.122], [9.466, 8.658, 13.729], [7.016, 2.528, 17.928], [2.038, 9.742, 16.494], [5.836, 7.446, 16.596], [4.691, 7.34, 18.015], [2.572, 0.448, 15.047], [3.869, 3.46, 19.328], [7.747, 9.468, 18.646], [8.375, 5.997, 18.973], [7.053, 1.873, 22.436], [7.494, 8.809, 20.227]]}, "structure_after_r2SCAN": {"cell_angstrom": [10.5, 10.5, 32.0], "elements": "Si O O Si O O O O O O O O O O Si O O O O Si O Si O Si O O O Si O O Si O Si Si O O O O O Si O O Si Si Si Si Si O O O O O O Si Si O O O Si Si Si Si O O O O O O Si Si O O O O O Hf O O Hf Hf O O O Hf Hf O Hf O Hf O O Hf O O O O O O O O O O Hf Hf O Hf O Hf Hf Hf O O Hf O O O O O O O O Hf O O O O O O Hf O O Hf O Hf Hf O Hf O Hf Hf Hf O O O O O Zr O O O O O W Zr O O O O O W O O O Zr O O Zr O O O O O O O O Zr W O W O W O O Zr O W", "tags": "011000001100101101111111010100100110011011101011111001101100001100000110122221121212221222111222221221211121111121112211121121211222111122212122111111111111111111111111111111111111111111", "positions_angstrom": [[5.218, 5.362, 8.131], [1.718, 5.964, 11.217], [8.314, 3.745, 9.472], [4.324, 3.213, 6.242], [1.137, 1.319, 6.058], [6.629, 0.207, 6.26], [0.399, 10.289, 8.212], [4.559, 6.758, 7.572], [4.154, 6.107, 11.707], [2.556, 0.96, 9.24], [2.836, 3.386, 5.6], [2.194, 7.564, 6.788], [0.768, 8.155, 10.121], [7.838, 1.337, 8.378], [1.693, 2.414, 9.433], [9.896, 5.809, 10.17], [4.456, 1.588, 6.371], [8.984, 9.319, 9.725], [6.736, 6.127, 12.102], [7.898, 2.765, 14.812], [5.564, 5.395, 9.707], [3.782, 10.349, 9.295], [5.582, 1.414, 12.979], [6.28, 2.654, 12.258], [0.028, 6.51, 5.64], [9.856, 9.992, 12.127], [10.154, 7.907, 7.793], [0.377, 6.812, 10.983], [5.563, 3.87, 5.366], [4.366, 4.037, 7.665], [10.588, 1.936, 14.378], [4.326, 9.26, 6.42], [7.028, 4.199, 6.068], [9.709, 4.526, 9.186], [10.404, 7.229, 12.45], [3.38, 8.829, 8.784], [7.637, 2.713, 6.276], [4.196, 10.18, 10.83], [2.923, 1.632, 13.194], [1.472, 2.885, 6.337], [2.737, 6.768, 13.634], [7.236, 10.081, 11.47], [6.697, 7.242, 13.303], [0.607, 7.782, 6.47], [2.776, 5.71, 12.365], [0.201, 0.11, 6.591], [8.758, 10.301, 11.0], [5.323, 3.914, 11.967], [7.417, 3.168, 13.332], [7.597, 1.253, 15.288], [6.937, 9.254, 16.208], [1.792, 2.91, 7.928], [9.182, 0.542, 6.279], [5.521, 5.38, 11.321], [7.986, 2.187, 9.749], [9.522, 5.233, 7.689], [6.71, 2.232, 10.749], [2.354, 2.828, 10.866], [10.381, 8.952, 9.025], [7.81, 1.194, 6.776], [5.103, 0.162, 6.812], [3.623, 8.076, 7.359], [0.266, 3.32, 9.614], [9.083, 1.34, 10.585], [5.194, 0.178, 8.42], [0.514, 9.245, 5.756], [6.644, 5.122, 7.363], [0.252, 3.848, 5.864], [9.777, 5.136, 6.102], [2.081, 2.802, 12.448], [2.909, 2.083, 18.356], [8.309, 4.967, 5.38], [4.876, 2.144, 21.157], [5.878, 9.115, 24.619], [5.879, 6.396, 24.435], [2.381, 7.65, 26.016], [2.38, 6.397, 24.435], [2.418, 7.439, 16.362], [9.281, 6.631, 22.294], [5.876, 2.395, 26.008], [0.49, 7.699, 22.447], [4.126, 1.102, 26.373], [4.076, 10.635, 22.774], [7.627, 10.233, 24.905], [0.628, 4.988, 24.922], [2.375, 3.87, 24.626], [3.744, 8.076, 19.358], [7.624, 3.542, 26.442], [9.375, 2.395, 26.011], [9.378, 3.873, 24.63], [0.546, 2.334, 22.634], [4.133, 4.099, 21.162], [7.696, 10.444, 22.889], [7.627, 8.797, 26.438], [2.371, 1.146, 24.421], [9.382, 6.401, 24.441], [9.374, 1.148, 24.422], [2.38, 9.117, 24.618], [2.509, 8.185, 21.142], [0.625, 3.542, 26.444], [5.876, 1.144, 24.421], [2.518, 2.856, 21.37], [4.128, 4.985, 24.915], [2.232, 1.091, 22.272], [0.609, 5.19, 22.756], [6.031, 6.534, 22.215], [4.129, 8.798, 26.437], [2.249, 6.585, 22.342], [7.781, 3.837, 20.896], [0.683, 3.82, 21.186], [3.966, 10.215, 19.055], [4.851, 7.439, 20.941], [5.878, 7.649, 26.017], [2.998, 6.246, 18.643], [9.601, 7.894, 20.238], [1.714, 8.772, 18.829], [7.624, 1.1, 26.378], [4.131, 6.353, 26.39], [6.01, 4.916, 20.986], [1.012, 4.035, 19.077], [2.4, 5.253, 20.905], [4.129, 10.233, 24.901], [7.757, 5.187, 22.764], [4.134, 5.412, 22.801], [7.629, 6.354, 26.395], [0.655, 10.311, 22.725], [9.379, 9.12, 24.627], [8.062, 4.398, 18.697], [9.304, 1.25, 22.278], [5.878, 3.869, 24.623], [0.636, 6.354, 26.398], [2.374, 2.395, 26.009], [7.643, 7.768, 22.149], [5.985, 0.846, 22.301], [1.97, 10.82, 18.342], [10.655, 10.348, 17.474], [0.63, 10.235, 24.903], [0.623, 1.1, 26.378], [9.381, 7.652, 26.023], [0.688, 9.08, 20.894], [7.627, 4.987, 24.92], [4.311, 1.858, 15.557], [4.126, 3.543, 26.438], [0.633, 8.798, 26.437], [0.555, 2.417, 12.895], [6.438, 10.154, 20.614], [4.759, 1.629, 19.081], [8.829, 1.83, 17.66], [2.545, 4.382, 16.659], [3.522, 9.836, 14.026], [4.638, 8.006, 15.445], [7.61, 6.69, 17.209], [2.618, 4.5, 18.345], [0.67, 8.384, 16.855], [7.302, 3.689, 16.086], [7.293, 7.507, 19.62], [1.452, 1.964, 15.321], [9.312, 10.242, 20.856], [2.531, 4.258, 13.025], [2.98, 8.124, 14.786], [9.371, 5.318, 20.707], [6.513, 6.607, 14.827], [10.414, 6.782, 17.753], [5.454, 10.064, 12.277], [9.987, 0.445, 14.642], [5.457, 8.223, 12.997], [8.772, 10.49, 16.364], [5.973, 1.767, 17.49], [6.775, 2.57, 19.578], [8.023, 8.123, 13.431], [1.591, 10.91, 20.421], [1.202, 8.749, 14.681], [9.441, 8.669, 15.811], [9.491, 2.702, 20.778], [9.509, 3.022, 14.895], [9.867, 8.747, 13.61], [7.431, 2.859, 17.764], [2.656, 10.261, 16.43], [6.296, 7.646, 16.425], [5.193, 7.764, 17.9], [3.01, 0.965, 14.968], [4.272, 3.917, 19.15], [8.14, 9.762, 18.476], [8.873, 6.341, 18.786], [7.458, 2.346, 22.25], [7.891, 9.151, 20.087]]}, "run_times": ["melt and quench of 2 cells with the learned potential PET-MAD, 64 runs (186 atoms): 4,592 to 6,851 s each on 4 vCPUs (AMD EPYC).", "r²SCAN relaxation, 128 runs (186 atoms): 148 to 1,033 s each on 16 vCPUs (AMD EPYC, Intel Xeon).", "HSE06 single point, 4 runs (186 atoms): 611 to 1,264 s each on 16 vCPUs (AMD EPYC, Intel Xeon)."]}